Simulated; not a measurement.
{"formula": "Nb12Sn3Ge", "space_group": "Pmmm", "property": "Mössbauer parameters", "of": {"nucleus": "119Sn"}, "method": {"name": "r²SCAN", "program": "dft", "known_error": "In our tests its isomer shifts missed 27 measured ones by 0.12 mm/s on average, and its splittings were typically a quarter off, and too large for tin(II)."}, "notes": ["The parameters are for atoms at rest. Velocities are for the γ ray of 23.87 keV. The splitting has the sign of eQVzz, for the excited level's tabulated quadrupole moment Q of −132 mb (Stone, IAEA, INDC(NDS)-0833, 2021). A site's number counts its element's sites in the structure's order.", "The isomer shift is against CaSnO₃ or SnO₂, from the density at the nucleus by a straight line that is fitted to the measured shifts of 27 sites. How well it ranks similar crystals hasn't been tested.", "Spin–orbit coupling is left out, which can move the gradients at and beside Sn. In our tests it moved some heavy elements' by next to nothing, and Bi's in Bi₂Se₃ by over half."], "values": {"sites": {"Sn1": {"isomer_shift_mm_per_s": 1.4, "quadrupole_splitting_mm_per_s": -0.32, "Vzz_1e21_V_per_m2": 3.79, "asymmetry": 0.4, "Vzz_axis": "along c"}, "Sn2": {"isomer_shift_mm_per_s": 1.4, "quadrupole_splitting_mm_per_s": -0.03, "Vzz_1e21_V_per_m2": 0.32, "asymmetry": 0.13, "Vzz_axis": "along c"}}, "mean_isomer_shift_mm_per_s": 1.4}, "structure": {"cell": {"a": 5.258, "b": 5.263, "c": 10.551}, "sites": [["Nb", "2i", 0.2457, 0, 0], ["Nb", "2j", 0.2592, 0, 0.5], ["Nb", "2r", 0, 0.5, 0.1263], ["Nb", "2r", 0, 0.5, 0.3795], ["Nb", "4v", 0.5, 0.2558, 0.2583], ["Sn", "1f", 0.5, 0.5, 0], ["Sn", "2q", 0, 0, 0.2505], ["Ge", "1h", 0.5, 0.5, 0.5]], "relaxed_in": "r²SCAN", "starting_structure": "a calculated one from the Alexandria database"}, "ground_state": {"method": "r²SCAN", "program": "dft", "energy_above_hull_meV_per_atom": 18, "magnetic_order": "none"}, "notes_on_the_results": {"notes": ["By Löwdin's projections, Sn1's valence shell holds 1.19 s and 3.01 p electrons, of which the p orbital along the axis of Vzz holds 0.98 electrons, and the two across it 1.01 each on average; Sn2's valence shell holds 1.18 s and 3.01 p electrons, of which the p orbital along the axis of Vzz holds 1.00 electrons, and the two across it 1.01 each on average. These counts move charge from anions to cations, so they compare only between sites with like neighbours, and to about 0.03 electron. In our tests an imbalance of under 0.2 electron followed the gradient poorly. In a few test crystals an s electron was worth about +3.6 mm/s of shift, and a p electron −0.4."]}, "run_times": {"this_property": ["r²SCAN single point with electric field gradients, 2 runs (16 atoms): 17 s (294 k-points) and 23 s (648 k-points) on 16 vCPUs (AMD EPYC).", "r²SCAN single point (16 atoms, 294 k-points): 19 s on 16 vCPUs (AMD EPYC).", "Together these used 16 vCPU-minutes."]}}